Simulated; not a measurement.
{"formula": "NaBaP", "space_group": "P-62m", "property": "Seebeck coefficient against doping and temperature", "of": {"carriers": "electrons"}, "method": {"name": "Boltzmann equation at a constant relaxation time, on r²SCAN's bands with spin–orbit coupling and without rVV10", "program": "The DFT code and BoltzTraP2 26.3.1", "known_error": "In our only tests with gaps over 1 eV in r²SCAN, on three oxides and TiCoSb, whose gaps reach 2.2 eV, it fell short of all 14 measured coefficients, typically by a third."}, "notes": ["Each mass is that of one parabolic band with as many electrons and the same conductivity or Seebeck coefficient.", "The values without an axis are for grains of all orientations side by side.", "While one sign of carrier conducts, the coefficient depends on how the relaxation time changes with energy, and not on its length. The second set of values has scattering in proportion to the density of states, which in doped crystals missed measurements by more, nearly always falling short, and sometimes had the wrong sign.", "The highest power factor is sought among the dopings of 10¹⁷ to 10²¹ per cm³ that give the coefficient the carriers' own sign, and leave the Fermi level within 0.5 eV of the gap.", "Doping only moves the Fermi level in the static crystal's bands, which is crude at 10²¹ per cm³. Phonon drag and polarons are left out, and whether the crystal can be so doped or so heated isn't calculated.", "The remaining notes are on the crystal's structure and ground state.", "The gap in r²SCAN+rVV10 is typically 20 to 30% too narrow, by our tests."], "values": {"net_doping_per_cm3": [1e+18, 1e+19, 1e+20, 1e+21], "seebeck_coefficient_microvolt_per_K": {"300 K": [-402, -213, -74, -20], "600 K": [-500, -306, -134, -40], "900 K": [-560, -364, -181, -63]}, "seebeck_coefficient_with_scattering_by_density_of_states_microvolt_per_K": {"300 K": [-346, -160, -38, 9], "600 K": [-438, -244, -80, 8], "900 K": [-492, -296, -116, 4]}, "seebeck_coefficient_by_axis_microvolt_per_K": {"a": {"300 K": [-397, -208, -73, -15], "600 K": [-497, -302, -132, -32], "900 K": [-556, -360, -178, -60]}, "c": {"300 K": [-404, -215, -75, -23], "600 K": [-503, -308, -135, -44], "900 K": [-562, -366, -183, -64]}}, "conductivity_over_relaxation_time_1e18_per_ohm_m_s": {"300 K": [0.063, 0.62, 5.3, 31], "600 K": [0.056, 0.55, 5.0, 30], "900 K": [0.05, 0.49, 4.6, 28]}, "conductivity_over_relaxation_time_by_axis_1e18_per_ohm_m_s": {"a": {"300 K": [0.036, 0.35, 2.9, 15], "600 K": [0.031, 0.3, 2.7, 15], "900 K": [0.027, 0.27, 2.4, 14]}, "c": {"300 K": [0.12, 1.2, 10, 61], "600 K": [0.11, 1.1, 9.7, 60], "900 K": [0.096, 0.95, 8.8, 56]}}, "undoped_seebeck_coefficient_microvolt_per_K": {"600 K": -151, "900 K": -270}, "undoped_seebeck_coefficient_with_scattering_by_density_of_states_microvolt_per_K": {"600 K": -251, "900 K": -367}, "undoped_seebeck_coefficient_by_axis_microvolt_per_K": {"a": {"600 K": -229, "900 K": -296}, "c": {"600 K": -110, "900 K": -256}}, "undoped_conductivity_over_relaxation_time_1e18_per_ohm_m_s": {"600 K": 2e-05, "900 K": 0.0022}, "undoped_conductivity_over_relaxation_time_by_axis_1e18_per_ohm_m_s": {"a": {"600 K": 1e-05, "900 K": 0.0011}, "c": {"600 K": 4e-05, "900 K": 0.0042}}, "undoped_carriers_of_each_sign_per_cm3": {"600 K": 200000000000000.0, "900 K": 2.9e+16}, "fermi_level_above_the_conduction_band_bottom_eV": {"300 K": [-0.05, 0.01, 0.14, 0.48], "600 K": [-0.17, -0.05, 0.12, 0.47], "900 K": [-0.31, -0.13, 0.08, 0.45]}, "conductivity_mass_in_electron_masses": {"300 K": [0.45, 0.46, 0.53, 0.92], "600 K": [0.5, 0.51, 0.56, 0.95], "900 K": [0.56, 0.57, 0.62, 1.0]}, "seebeck_mass_in_electron_masses": {"300 K": [0.49, 0.5, 0.55, 0.67], "600 K": [0.53, 0.53, 0.56, 0.67], "900 K": [0.56, 0.56, 0.59, 0.71]}, "highest_power_factor_over_relaxation_time_1e10_W_per_m_K2_s": {"300 K": 3.3, "600 K": 9.0, "900 K": 16}, "doping_at_that_power_factor_per_cm3": {"300 K": 3e+19, "600 K": 1e+20, "900 K": 2e+20}, "seebeck_coefficient_at_that_power_factor_microvolt_per_K": {"300 K": -130, "600 K": -137, "900 K": -143}, "gap_of_these_bands_eV": 1.24}, "structure": {"cell": {"a": 7.902, "c": 4.67}, "sites": [["Na", "3f", 0.2417, 0, 0], ["Ba", "3g", 0.5859, 0, 0.5], ["P", "1b", 0, 0, 0.5], ["P", "2c", "1/3", "2/3", 0]], "relaxed_in": "r²SCAN+rVV10", "starting_structure": "a measured one from the Crystallography Open Database"}, "ground_state": {"method": "r²SCAN+rVV10", "program": "dft", "energy_above_hull_meV_per_atom": 0, "magnetic_order": "none"}, "notes_on_the_results": {"notes": ["The bands have a gap of 1.24 eV, against a gap of 1.24 eV without spin–orbit coupling.", "Within 0.3 eV of their bottom, the conduction bands have minima at Γ (one valley).", "The sums count the calculated bands' states within 1.2 eV of the band edges, with BoltzTraP2's limit on the Fermi function's argument (fd._FD_XMAX) set to 60. For the second set, our script finds the mean squared velocity at each energy in bins of 0.005 meV, on up to eight randomly shifted k-meshes.", "BoltzTraP2 interpolated the bands from 63 k-points that symmetry leaves distinct, and misses further points near the edges by about 3 meV. As a check, the sums were repeated with those further points in the interpolation, with other random shifts. That changes the given tables of Seebeck coefficients and conductivities by 9% or less, with a coefficient's size taken as at least 86 μV/K and at most 500.", "The undoped values hang on the gap, and the coefficient above all on the assumption that electrons and holes have the same relaxation time. At 600 and 900 K they hold only for a perfect crystal, since a real one's defects can outnumber so few carriers. At 300 K so few carriers cross the gap that they aren't given."]}, "run_times": {"this_property": ["r²SCAN single point, 2 runs (9 atoms): 6 s (45 k-points) and 11 s (200 k-points) on 4 vCPUs (AMD EPYC).", "r²SCAN single point with band energies, 2 runs (9 atoms, 45 k-points): 8 s (bands at 3 k-points) and 15 s (bands at 52 k-points) on 4 vCPUs (AMD EPYC).", "r²SCAN+SOC single point with band energies, 3 runs (9 atoms, 45 k-points): from 7 s (bands at 25 k-points) to 14 s (bands at 43 k-points) on 16 vCPUs (AMD EPYC), summing to 33 s.", "BoltzTraP2, band interpolation and Boltzmann transport, 2 runs (9 atoms, 20 bands): 43 s (91 irreducible k-points) and 46 s (63 irreducible k-points) on 4 vCPUs (AMD EPYC).", "BoltzTraP2, band interpolation and search for valleys (9 atoms, 20 bands, 63 irreducible k-points): 4 s on 4 vCPUs (AMD EPYC).", "Together these used 18 vCPU-minutes."]}}